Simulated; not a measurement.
{"formula": "NdPd3S4", "space_group": "Pm-3n", "property": "Raman spectrum", "method": {"name": "harmonic modes at Γ, from force constants by perturbation theory in r²SCAN", "program": "Our DFT code, with our own scripts for the modes and their symmetries", "known_error": "In our tests on 8 metals, half of 23 measured Raman lines were met within 2.1%, but three were 13 to 15% off."}, "notes": ["Only a few kinds of bond are examined in naming a mode's motion, so it may also stretch others.", "The lines' areas aren't calculated.", "The k-points can move a metal's low modes far: in our tests a denser mesh raised one by half in one metal, and made a large imaginary one real in another.", "Our tests of these vibrations against measurement had no crystal with a partly filled 4f shell in the core.", "The remaining notes are on the crystal's structure and ground state.", "Nd is calculated as trivalent, with its 4f electrons held in the core, so their moment and levels are left out. Its PAW file is pslibrary's, regenerated with an added f projector that was set by agreement with VASP."], "caution": "Some of these results are doubtful; see the notes after them.", "structure": {"cell": {"a": 6.735}, "sites": [["Nd", "2a", 0, 0, 0], ["Pd", "6c", 0.25, 0, 0.5], ["S", "8e", 0.25, 0.25, 0.25]], "relaxed_in": "r²SCAN", "starting_structure": "a calculated one from the Materials Project"}, "values": {"lines_allowed_by_symmetry": 4, "strongest_line_cm-1": null, "strongest_line_percent_of_area": null, "strongest_line_efficiency_1e-9_per_cm_per_sr": null, "total_efficiency_1e-9_per_cm_per_sr": null, "lines": [{"frequency_cm-1": 68, "symmetry": "Eg", "kinetic_energy_and_motion": "Pd 98%"}, {"frequency_cm-1": 133, "symmetry": "T2g", "kinetic_energy_and_motion": "Pd 81%, S 19%"}, {"frequency_cm-1": 300, "symmetry": "T2g", "kinetic_energy_and_motion": "S 81%, Pd 19%; stretches Pd–S"}, {"frequency_cm-1": 352, "symmetry": "Eg", "kinetic_energy_and_motion": "S 98%; stretches Pd–S"}], "optical_modes_by_where_symmetry_allows_them": {"Raman": "2Eg + 2T2g", "infrared": "4T1u", "neither Raman nor infrared": "2A2g + A2u + Eu + 3T1g + 3T2u"}}, "ground_state": {"method": "r²SCAN", "program": "our DFT code", "energy_above_hull_meV_per_atom": 0, "magnetic_order_without_4f_moments": "none"}, "notes_on_the_results": {"notes": ["In r²SCAN the crystal has no gap, so any laser would be in resonance.", "A separate calculation of its harmonic spectrum, by frozen waves, found no imaginary mode at its own wavevectors."]}, "run_times": {"this_property": ["Our DFT code, r²SCAN DFPT Γ-point phonons with their ground state (16 atoms, 500 k-points): 31 min on 16 vCPUs (Intel Xeon)."]}}